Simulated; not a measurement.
{"formula": "MoCr5", "space_group": "Cmmm", "property": "magnetic ground state among collinear orders", "method": {"name": "r²SCAN", "program": "dft", "known_error": "On metals of V to Ni other than oxides and halides in our tests, it told rightly whether a magnet has a net moment or is an antiferromagnet in 82 of 96, made strong magnets' net moments 14% too large on average, and gave moments to 13 of 22 that have no magnetic order. Its competing phases and elements may have used any of our builds. Put on one zero, their energies agreed within 0.13 meV per atom in nine of ten, but about one magnetic run in fifty ended in another state."}, "notes": ["The moments are spins alone, and a site's is that within a sphere whose radius is about 0.4 of its atom's shortest bond.", "A label such as Cr1 counts that element's sites, in the structure's order.", "r²SCAN puts the magnetic metals Cr, Fe and Co too low in energy beside many of their compounds, so one that has been made can seem unstable, most of all where that element is among its competing phases.", "Plain r²SCAN's moments in the antiferromagnetic metals that we tested were about right where the measured ones are large, but 1 to 2 μB too high where those are about 2 μB or less. Plain r²SCAN also gives moments, small or large, to many metals that have no magnetic order.", "r²SCAN's large moments on Cr made several metals' volumes over 5% too large in our tests."], "caution": "Some of these results are doubtful; see the notes after them.", "structure": {"cell": {"a": 2.993, "b": 12.683, "c": 4.219}, "sites": [["Mo", "2a", 0, 0, 0], ["Cr", "2c", 0.5, 0, 0.5], ["Cr", "4i", 0, 0.3326, 0], ["Cr", "4j", 0, 0.1689, 0.5]], "relaxed_in": "r²SCAN", "starting_structure": "a calculated one from the Alexandria database"}, "values": {"magnetic_order": "antiferromagnetic", "kind_of_order_is_decided_in_this_method": true, "net_moment_μB_per_formula_unit": 0.0, "site_moments_μB": {"Mo": [1.04, -1.04], "Cr1": [2.02, -2.02], "Cr2": [2.28, -2.28], "Cr3": [2.53, -2.53]}, "list_of_orders": [{"order": "the ground state's order (spins opposed in all of the Cr3–Cr3 pairs at 2.54 Å, all of the Cr1–Mo pairs at 2.59 Å and all of the Cr2–Mo pairs at 2.60 Å)", "energy_meV_per_magnetic_atom": -354}, {"order": "spins opposed in all of the Cr3–Cr3 pairs at 2.54 Å, all of the Cr1–Mo pairs at 2.59 Å and half of the Cr2–Mo pairs at 2.60 Å (0.4 μB on Mo)", "energy_meV_per_magnetic_atom": -186}, {"order": "spins opposed in none of the Cr3–Cr3 pairs at 2.54 Å, all of the Cr1–Mo pairs at 2.59 Å and all of the Cr2–Mo pairs at 2.60 Å", "energy_meV_per_magnetic_atom": -116}, {"order": "no moments", "energy_meV_per_magnetic_atom": 0}]}, "ground_state": {"method": "r²SCAN", "program": "dft", "energy_above_hull_meV_per_atom": 80}, "notes_on_the_results": {"notes": ["By their coarse meshes of k-points, the list's energies can be several meV off.", "Spins are opposed in all of the Cr3–Cr3 pairs at 2.54 Å and in all of the Cr2–Cr2 pairs at 2.57 Å. The spins form alternating (100) layers, 1.5 Å apart.", "This is the lowest state found from 45 collinear starts. The list's distances and energies, per Cr, are from rougher runs with fewer k-points, on one structure close to the final one. With the two compared states relaxed and with the full k-points, this state lies 237 meV per Cr below the state without moments."]}}